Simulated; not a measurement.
{"formula": "Ba2Bi2Se5", "space_group": "P-3m1", "property": "one free layer's structure and bands, and the energy to peel it off the crystal", "method": {"name": "r²SCAN+rVV10, with HSE06 for the gap that is marked so", "program": "dft", "known_error": "In our tests its exfoliation energies lay within the wide scatter of measurements for three crystals and 35% under the one measurement for a fourth, the gaps of 11 monolayers were on average a fifth narrower than tunnelling spectra give on a substrate (which itself narrows them), and the ionisation energies of three dichalcogenides were within 0.15 eV of the usual values on a substrate, so that with the narrow gaps their affinities came out 0.4 to 0.6 eV too large, while wide-gap BN's ionisation energy was 1.5 eV too small. Those tests were all without HSE06."}, "notes": ["The layer's other figures leave out spin–orbit coupling.", "The shortest contact between the crystal's layers is Se–Se.", "The layer was relaxed with about 14 Å of vacuum between its images, keeping its symmetry, and wasn't tested for distortions or unstable vibrations. Its cell is converged to about 0.3% by its stress, with any steps made between relaxations in fixed cells.", "The space group and the ground state are the bulk crystal's, as are the sizes of the errors in the later notes, though their warnings about the method hold for the layer too.", "The remaining notes are on the crystal's structure and ground state.", "The ground state's two gaps alone don't show whether spin–orbit coupling has inverted the bands.", "Without spin–orbit coupling, the gap in r²SCAN+rVV10 of a compound of Pb, Bi or Po can be far wider than the real one, as it is in PbTe and Bi₂Te₃.", "With spin–orbit coupling a gap in r²SCAN+rVV10 is usually too narrow, unless the bands are inverted, so it needn't be nearer the real one than the gap without."], "caution": "Some of these results are doubtful; see the notes after them.", "values": {"exfoliation_energy_meV_per_Å2": 18.6, "exfoliation_energy_meV_per_atom": 34, "layer_band_gap_eV": 1.43, "layer_gap_is_direct": false, "layer_least_direct_gap_eV": 1.75, "layer_valence_top_at": "a point 0.4 of the way from Γ to K", "layer_conduction_bottom_at": "Γ", "layer_band_gap_hse06_eV": 1.73, "layer_band_gap_with_spin_orbit_eV": 0.9, "layer_ionisation_energy_eV": 6.61, "layer_electron_affinity_eV": 5.18, "layer_magnetic_order": "none", "layer_thickness_between_outermost_nuclei_Å": 14.69, "layer_strain_when_freed_percent": -0.4, "layer_spacing_in_the_crystal_Å": 17.28, "shortest_contact_between_layers_Å": 3.66}, "structure": {"free_layer": {"layer_group_in_its_standard_setting": "p-3m1", "cell": {"a": 4.36, "b": 4.36, "gamma": 120.0}, "columns": ["element", "x", "y", "height_Å"], "atoms": [["Ba", 0.3333, 0.6667, -2.026], ["Ba", 0.6667, 0.3333, 2.026], ["Bi", 0.0, 0.0, -5.917], ["Bi", 0.0, 0.0, 5.917], ["Se", 0.3333, 0.6667, -7.343], ["Se", 0.6667, 0.3333, -4.035], ["Se", 0.0, 0.0, 0.0], ["Se", 0.3333, 0.6667, 4.035], ["Se", 0.6667, 0.3333, 7.343]], "relaxed_in": "r²SCAN+rVV10"}, "bulk_crystal": {"cell": {"a": 4.377, "c": 17.277}, "sites": [["Ba", "2d", "1/3", "2/3", 0.1169], ["Bi", "2c", 0, 0, 0.3412], ["Se", "1a", 0, 0, 0], ["Se", "2d", "1/3", "2/3", 0.4234], ["Se", "2d", "1/3", "2/3", 0.7673]], "relaxed_in": "r²SCAN+rVV10", "starting_structure": "a calculated one from the Open Quantum Materials Database"}}, "ground_state": {"method": "r²SCAN+rVV10", "program": "dft", "energy_above_hull_meV_per_atom": 97, "magnetic_order": "none"}, "notes_on_the_results": {"notes": ["Where the edges lie is less sure than the gap, since other valleys may come close.", "In HSE06, by the DFT code, at the same positions and without spin–orbit coupling, the layer's gap is 1.73 eV, indirect by 0.36 eV. The crystal's gap in HSE06 is 1.06 eV.", "In the DFT code's r²SCAN+rVV10, the layer's gap is 0.90 eV with spin–orbit coupling and 1.43 eV without."]}, "run_times": {"this_property": ["r²SCAN+rVV10 single point, 7 runs (9 atoms): from 8 s (25 k-points, cell with vacuum) to 21 s (147 k-points) on 4 vCPUs (AMD EPYC), summing to 95 s.", "r²SCAN+rVV10 single point (9 atoms, 147 k-points): 10 s on 16 vCPUs (AMD EPYC).", "r²SCAN+rVV10 relaxation in a fixed cell, 3 runs (9 atoms, 49 k-points, cell with vacuum): from 7 s to 10 s (both of those: 5 steps) on 16 vCPUs (AMD EPYC), summing to 25 s.", "r²SCAN+rVV10 single point with band energies, 6 runs (9 atoms, cell with vacuum): from 16 s (36 k-points, bands at 15 k-points) to 19 s (27 k-points, bands at 27 k-points) on 4 vCPUs (AMD EPYC), summing to 1.7 min.", "HSE06 single point with band energies (9 atoms, 36 k-points, bands at 3 k-points, cell with vacuum): 21 s on 16 vCPUs (AMD EPYC).", "HSE06 single point (9 atoms, 72 k-points): 17 s on 16 vCPUs (AMD EPYC).", "r²SCAN+rVV10+SOC single point with band energies, 2 runs (9 atoms, 25 k-points, cell with vacuum): 8 s (with a search for the band edges over many further k-points) and 12 s (bands at 9 k-points) on 16 vCPUs (AMD EPYC).", "Together these used 38 vCPU-minutes."]}}